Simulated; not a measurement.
{"formula": "MgSn2O5", "space_group": "Cmcm", "property": "point defect", "of": {"defect": "Sn vacancy"}, "method": {"name": "r²SCAN supercell at one k-point, searched from several starting structures in PBEsol, corrected for its size, and set against HSE06's band edges", "program": "VASP 6.6.1, with our DFT code for the band edges and the permittivity, and pydefect 0.10.1 for the correction", "known_error": "This sort of defect wasn't checked systematically, but donors' levels deeper than 0.1 eV were 0.4 eV from measured ones on average, and anion vacancies' 0.6 eV; formation energies were 0.5 eV off for Schottky and Frenkel pairs, nearly all in halides, and a like calculation of neutral oxygen vacancies was 0.8 eV off."}, "notes": ["Charges from +4 to −4 were calculated, in a supercell of 80 atoms whose images lie 10.2 Å apart. There, at one mean-value k-point, away from Γ, VASP relaxed 82 defect structures with PBEsol, and then, with r²SCAN, the best at each charge that the defect held. A relaxation stops, often at its first step in the second functional, once it is predicted to gain under 4 meV more in the first or 8 meV in the second, and that gain is counted. One that runs out of steps may have up to 50 meV left. The size correction (after Kumagai and Oba) uses a static permittivity of 8.1 to 10.8 by axis.", "At a charge of −2 or above, the vacancy's holes can bond the anions around it in many ways. So further starting structures brought those anions together, or moved one towards the empty site. The most promising new structures, if any, were also relaxed in r²SCAN, and count where it finds them clearly lower. A still lower one isn't ruled out.", "The remaining notes are on the crystal's structure and ground state.", "The gap in r²SCAN is typically 20 to 30% too narrow, by our tests."], "caution": "Some of these results are doubtful; see the notes after them.", "values": {"host_band_gap_eV": 3.6, "stable_charges": [1, 0, -1, -2, -3], "further_charges_may_be_stable": true, "transition_levels": [{"charges": "+1/0", "above_valence_band_eV": 1.4, "below_conduction_band_eV": 2.2}, {"charges": "0/-1", "above_valence_band_eV": 2.21, "below_conduction_band_eV": 1.39}, {"charges": "-1/-2", "above_valence_band_eV": 2.59, "below_conduction_band_eV": 1.01}, {"charges": "-2/-3", "above_valence_band_eV": 2.73, "below_conduction_band_eV": 0.87}], "formation_energy_with_fermi_level_at_valence_band_top_eV": {"+1": 5.26, "0": 6.66, "-1": 8.87, "-2": 11.46, "-3": 14.19, "-4": 17.99}, "formation_energy_with_fermi_level_in_mid_gap_eV": 6.66, "growth_for_these_energies": {"favours_the_defect": "most", "chemical_potentials_from_elements_at_0_K_eV": {"Sn": -3.41}, "in_equilibrium_with": ["the phases into which the crystal would decompose, in its place", "O₂ gas at 1000 K and 1 bar", "solid SnO₂ from the Materials Project"]}, "opposite_growth": {"chemical_potentials_from_elements_at_0_K_eV": {"Sn": 0.0}, "in_equilibrium_with": ["the phases into which the crystal would decompose, in its place", "elemental Sn"], "adds_to_formation_energy_eV": 3.41}, "unpaired_electrons": {"+1": 1, "0": 0, "-1": 1, "-2": 0, "-3": 1}, "capture_of_a_carrier": {"charge_before": 1, "captures": "electron", "zero_phonon_line_eV": 2.2, "relaxation_energy_eV": 1.58, "mean_phonon_energy_meV": null, "huang_rhys_factor": null, "classical_barrier_to_nonradiative_capture_eV": null, "emission_peak_if_radiative_eV": null, "emission_width_at_300_K_eV": null}}, "structure": {"cell": {"a": 3.941, "b": 10.319, "c": 10.214}, "sites": [["Mg", "4c", 0, 0.1877, 0.25], ["Sn", "8f", 0, 0.1356, 0.5666], ["O", "4c", 0, 0.7745, 0.25], ["O", "8f", 0, 0.0516, 0.1151], ["O", "8f", 0, 0.3059, 0.0642]], "relaxed_in": "r²SCAN", "starting_structure": "a calculated one from the Materials Project"}, "ground_state": {"method": "r²SCAN", "program": "our DFT code", "energy_above_hull_meV_per_atom": 57, "magnetic_order": "none"}, "notes_on_the_results": {"notes": ["Aligned by the mean electrostatic potential, HSE06's valence-band top lies 0.76 eV below r²SCAN's, and its conduction-band bottom 0.21 eV above r²SCAN's, whose gap is 2.62 eV with the supercell's settings. These values leave out spin–orbit coupling, which hardly changes the ground state's gap. Unless it is said below, a deep level stays put while those edges move, so its depth changes by that edge's shift.", "At a charge of −3, with one unpaired electron and 68% of the atoms' spin on one O, its 6 nearest O (at first 1.99 to 2.21 Å away) move by up to 0.5 Å outwards. At a charge of −2, its 6 nearest O (at first 1.99 to 2.21 Å away) move by up to 0.7 Å outwards, and two O have formed a bond of 1.52 Å. At a charge of −1, with one unpaired electron and 84% of the atoms' spin on two O, one O atom nearby moves 1.4 Å towards the site, and then has 1 O at 1.42 Å. At a charge of 0, one O atom nearby moves 1.9 Å, into the empty site, and then has 2 O at 1.43 to 1.51 Å. At a charge of +1, with one unpaired electron and 45% of the atoms' spin on one O, one O atom nearby moves 2.7 Å, into the empty site, and then has 2 O at 1.37 to 1.42 Å.", "These energies put the crystal 57 meV per atom above its competing phases of other formulas, so it is taken as level with them, which narrows the chemical potentials' range or fixes them.", "At a charge of +1 the defect can capture an electron from the conduction-band bottom, which frees 2.20 eV. The atoms then rearrange, by 15.1 amu^½ Å in mass-weighted distance, and give 1.58 eV to phonons, so the emission peaks at 0.62 eV. Of that relaxation, 0.35 eV is the correction for the cell's size, mostly for the ions' polarisation beyond it. The motion and its forces are only those within the cell. An atom moves by 1.5 Å or more, so that distance is too long if a like site lies nearer. By the forces that set off that motion, the phonons' mean energy is 49 meV, and so the Huang–Rhys factor is 32. That makes the band 0.66 eV wide at half its height in the cold, and 0.76 eV at 300 K. The two states' parabolas cross 0.06 eV up, which is the classical barrier to capture without light. Any error in HSE06's gap passes into these energies. One pair of parabolas doesn't describe so long a move, so the phonons' energy, the Huang–Rhys factor and the barrier can't be trusted. By these energies so much of what the capture frees goes to phonons that it would hardly give light, so its peak and width are only for information. In our tests in GaN, this method's emission peaks were 0.15 to 0.9 eV too low.", "At a charge of +3, but for the move of the valence-band top to HSE06's, holes are bound hardly more deeply than in the perfect crystal, if at all, and may lie on the host. So that charge isn't counted. With the Fermi level at the conduction-band bottom, Mg on Sn's site and a distant vacancy of Mg together cost 2.8 eV less, so there this vacancy may turn into such a pair. Whether a charge more positive than +1 is stable isn't known, since that turns on an energy that this method can't give.", "These numbers aren't settled, and are only for information. With the Fermi level at the valence-band top, the formation energy came out at 5.65 eV at a charge of +4, 4.46 eV at +3 and 4.89 eV at +2. Counted from the valence-band top, the runs put the level (+3/+1) at 0.40 eV.", "O₂ is taken as no richer than at 1000 K and 1 bar, and all else is at 0 K. No growth is in equilibrium with so unstable a crystal. Its own atoms' chemical potentials are on average 0.06 eV higher than those that are used, and one element's may be many times that, which would shift the formation energies, but not the levels.", "The size correction reaches 4.5 eV, so the energy at a charge of −2, −3 and −4 is less sure. The charge −2 is stable by only 0.07 eV, which is within this method's error, so it may not be stable at all. Only the nearest neighbours are listed, so longer bonds may be left out. HSE06 often makes so wide a gap too narrow, by a few tenths of an eV or, in the widest, by over 2 eV, so levels may lie further from one edge or both than is given, and one just inside the true gap may be missed. The edges' error also passes into the formation energies of charged states, and of those with a shallow or localised carrier."]}, "run_times": {"this_property": ["Our DFT code, r²SCAN single point (16 atoms, 48 k-points): 13 s on 4 vCPUs (Intel Xeon Platinum 8488C).", "Our DFT code, HSE06 single point with band energies (16 atoms, 81 k-points, bands at 3 k-points): 86 s on 16 vCPUs (AMD EPYC).", "Our DFT code, r²SCAN single point with band energies (16 atoms, 96 k-points, bands at 4 k-points): 8 s on 4 vCPUs (Intel Xeon 6975P-C).", "Our DFT code, r²SCAN DFPT Γ-point phonons, permittivity and Born charges with their ground state (16 atoms, 80 k-points, further k-points of its own for the field's response): 88 s on 4 vCPUs (Intel Xeon 6975P-C).", "pydefect, finite-size charge corrections, 80 runs: 2 to 3 s each on 4 vCPUs, summing to 2.9 min.", "Its runs, timed or not, include those on the perfect crystal, and any on an element, but not those behind its hull of competing phases."]}}